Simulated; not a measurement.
{"formula": "Rb3Y2InO6", "space_group": "C2/m", "property": "orbital make-up of the electronic states", "method": {"name": "r²SCAN, with Löwdin's projections of the states", "program": "our DFT code", "known_error": "In our tests on 61 crystals, our DFT code and VASP agreed within 0.05 eV on a centre and 1 point on a share nine times in ten, but another choice of orbitals often changes a share by 10 to 60% of itself, and typically moves a centre by 0.1 eV, or by 0.3 for an early metal's d and 0.7 for a metal's p."}, "notes": ["Our DFT code projects the states on free atoms' orbitals, made orthogonal by Löwdin's method, and our own script averages over energy, so counts and shares are approximate.", "A shell's centre is the mean energy of the middle 80% of its filled states, over all its element's atoms, and its marks are the means around their 10% and 90% points. Its count includes its share of the bonds, so a formally empty shell has one too.", "What a shell has below the lowest energy that is counted, as in the 2s bands of N, O and F, is left out, so its count can be short.", "Energies are from the valence-band top, and states are counted down to −12 eV, or −17 for Rb 4p and In 5s. A shell may have gaps between its marks, so its centre is a mean and needn't be a level. Weight in a distant band can pull a mark far out, and the centre too.", "The shares of the highest filled and the lowest empty state are means over any states that are degenerate with them. Those within 0.3 eV can differ, since a flatter band nearby can outweigh that state.", "The d shell of Y is wide enough to take in part of the neighbours' states, so its weight in the filled states can be too high.", "These states are calculated without spin–orbit coupling, which would split In 5p and Rb 4p.", "The remaining notes are on the crystal's structure and ground state.", "The gap in r²SCAN is typically 20 to 30% too narrow, by our tests."], "caution": "Some of these results are doubtful; see the notes after them.", "values": {"filled_shells": {"Rb 4p": {"electrons_per_atom": 5.9, "centre_eV": -9.93, "lower_mark_eV": -10.8, "upper_mark_eV": -9.5}, "Y 4d": {"electrons_per_atom": 1.2, "centre_eV": -1.65, "lower_mark_eV": -3.4, "upper_mark_eV": -0.6}, "In 5s": {"electrons_per_atom": 0.7, "centre_eV": -4.7, "lower_mark_eV": -13.9, "upper_mark_eV": -3.6}, "In 5p": {"electrons_per_atom": 0.8, "centre_eV": -2.18, "lower_mark_eV": -2.8, "upper_mark_eV": -1.4}, "O 2p": {"electrons_per_atom": 5.1, "centre_eV": -1.04, "lower_mark_eV": -2.5, "upper_mark_eV": -0.2}}, "shares_within_0.3_eV_of_the_valence_band_top_percent": {"O 2p": 94, "Y 4d": 1, "the rest": 4}, "shares_within_0.3_eV_of_the_conduction_band_bottom_percent": {"In 5s": 16, "O 2p": 11, "Y 4d": 5, "the rest": 68}, "shares_of_the_highest_filled_state_percent": {"O 2p": 95, "the rest": 5}, "shares_of_the_lowest_empty_state_percent": {"In 5s": 14, "O 2p": 8, "Y 4d": 5, "the rest": 73}}, "structure": {"cell": {"a": 5.948, "b": 10.301, "c": 6.789, "beta": 106.96}, "sites": [["Rb", "2a", 0, 0, 0], ["Rb", "4g", 0, 0.3351, 0], ["Y", "4h", 0, 0.1668, 0.5], ["In", "2d", 0, 0.5, 0.5], ["O", "4i", 0.2311, 0, 0.6766], ["O", "8j", 0.2227, 0.3362, 0.6767]], "relaxed_in": "r²SCAN", "starting_structure": "a calculated one from the Alexandria database"}, "ground_state": {"method": "r²SCAN", "program": "our DFT code", "energy_above_hull_meV_per_atom": 26, "magnetic_order": "none"}, "notes_on_the_results": {"notes": ["The highest energy at which Rb 4p holds most of the states is −9.23 eV, and the next band begins 5.10 eV above that.", "The rest of the states lies in shells that aren't named, such as most elements' outer s, or in no orbital, as between the atoms. At the conduction-band bottom it is so large that the named shells are a poor description. Most metals' empty p shells aren't projected on, so their neighbours' counts and shares take in part of that weight."]}, "run_times": {"this_property": ["Our DFT code, r²SCAN single point with density of states (12 atoms, 100 k-points, 1,089-point k-mesh for the density of states): 28 s on 16 vCPUs (Intel Xeon)."]}}